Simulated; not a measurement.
{"formula": "Sc6IrBi2", "space_group": "P-62m", "property": "relaxed structure and formation energy", "method": {"name": "r²SCAN", "program": "dft", "known_error": "On compounds other than oxides and halides in our tests, it missed measured formation enthalpies by 0.06 eV per atom and volumes by 1.6% on average. Its competing phases and elements may have used any of our builds. Put on one zero, their energies agreed within 0.13 meV per atom in nine of ten, but about one magnetic run in fifty ended in another state."}, "notes": ["A learned potential took the relaxation's first steps, and DFT finished it. No distortion of lower symmetry was looked for, except any that an order of spins or orbitals brings, so the crystal may be unstable against one.", "The values with spin–orbit coupling rest on a further run, with no atom moved and the spins started along c. All the others leave it out. In our tests on four compounds of Pb, formation energies lay 0.12 eV per atom below measured enthalpies on average without the coupling, and 0.03 below with it.", "The hull is built from a list of measured and predicted phases of these elements, in the same method. Most of those were relaxed by a learned potential and then loosely by DFT, which in a few left the potential's cell as it was.", "In our tests the cohesive energies of 22 transition metals missed by 0.4 eV per atom on average, and a compound carries its elements' errors in proportion.", "Without spin–orbit coupling, which lowers free atoms of Tl, Pb, Bi and Po, the cohesive energy is too high.", "The states at the Fermi level are averaged over about 0.1 eV.", "A label such as Sc1 counts that element's sites, in the structure's order.", "The formation energy is relative to hcp Sc (ferromagnetic in r²SCAN, unlike the real metal; the moments lower that metal by about 40 meV per Sc atom), fcc Ir and rhombohedral Bi.", "Our list of phases has no other structure of this formula, so none was compared."], "caution": "Some of these results are doubtful; see the notes after them.", "values": {"formation_energy_eV_per_atom": -0.733, "energy_above_hull_meV_per_atom": 1, "cohesive_energy_eV_per_atom": 4.72, "band_gap_eV": 0.0, "states_at_fermi_level_per_eV_per_atom": 0.59, "unenhanced_sommerfeld_coefficient_mJ_per_K2_per_mol_of_atoms": 1.4, "density_g_per_cm3": 6.97, "volume_Å3_per_atom": 23.31, "magnetic_order": "ferromagnetic", "kind_of_order_is_decided_in_this_method": true, "net_moment_μB_per_formula_unit": 3.03, "formation_energy_with_spin_orbit_eV_per_atom": -0.712, "band_gap_with_spin_orbit_eV": 0.0, "states_at_fermi_level_with_spin_orbit_per_eV_per_atom": 0.65, "dimensions_of_bonding": 3, "is_polar": false, "nearest_neighbours_Å": {"Sc–Ir": 2.71, "Sc–Bi": 3.06}, "neighbours": {"Sc1": "1 Ir at 3.00 Å, 4 Bi at 3.14 Å and 6 Sc (4 at 3.29 and 2 at 3.57 Å)", "Sc2": "2 Ir at 2.71 Å (95° apart), 2 Bi at 3.06 Å and 8 Sc (2 at 3.17, 4 at 3.29 and 2 at 3.57 Å)", "Ir": "9 Sc (6 at 2.71 and 3 at 3.00 Å) [tricapped trigonal prism]", "Bi": "9 Sc (3 at 3.06 and 6 at 3.14 Å)"}, "shortest_distances_of_other_pairs_Å": {"Ir–Ir": 3.99, "Bi–Bi": 3.99}, "lowest_mixture_of_other_formulas": [{"formula": "Sc2Bi", "space_group": "P4/nmm", "share_of_atoms": 0.381, "formation_energy_eV_per_atom": -0.66, "structure_is_by_analogy": true}, {"formula": "Sc5IrBi2", "space_group": "Pnma", "share_of_atoms": 0.381, "formation_energy_eV_per_atom": -0.8, "structure_is_by_analogy": true}, {"formula": "Sc11Ir4", "space_group": "Fm-3m", "share_of_atoms": 0.238, "formation_energy_eV_per_atom": -0.746, "structure_is_from": "the Materials Project"}], "energy_above_that_mixture_meV_per_atom": 1}, "structure": {"cell": {"a": 7.794, "c": 3.987}, "sites": [["Sc", "3f", 0.385, 0, 0], ["Sc", "3g", 0.7654, 0, 0.5], ["Ir", "1a", 0, 0, 0], ["Bi", "2d", "1/3", "2/3", 0.5]], "relaxed_in": "r²SCAN", "before_relaxation": {"source": "a calculated one from the Alexandria database", "space_group": "P-62m", "cell": {"a": 7.834, "c": 3.971}, "sites": [["Sc", "3f", 0.3818, 0, 0], ["Sc", "3g", 0.7645, 0, 0.5], ["Ir", "1a", 0, 0, 0], ["Bi", "2d", "1/3", "2/3", 0.5]]}}, "notes_on_the_results": {"notes": ["DFT often gives a metal weak moments that the real one lacks, so this one's may not be real."]}, "run_times": {"relaxation_and_ground_state": ["The learned potential PET-MAD, first guess at the structure, which DFT may not use (9 atoms): 12 s on 4 vCPUs (AMD EPYC).", "r²SCAN single point (9 atoms, 54 k-points, spin-polarised): 24 s on 4 vCPUs (AMD EPYC).", "r²SCAN relaxation, 3 runs (spin-polarised): from 21 s (9 atoms, 225 k-points, 6 steps) to 1.8 min (18 atoms, 120 k-points, 6 steps) on 16 vCPUs (AMD EPYC), summing to 3.3 min.", "r²SCAN single point, 7 runs: from 12 s (9 atoms, 250 k-points, light settings) to 75 s (9 atoms, 250 k-points, spin-polarised, light settings) on 4 vCPUs (AMD EPYC), summing to 5.1 min.", "r²SCAN single point, 5 runs (spin-polarised): from 16 s (18 atoms, 5×5×5 k-mesh, light settings) to 86 s (18 atoms, 312 k-points) on 16 vCPUs (AMD EPYC), summing to 3.0 min.", "r²SCAN single point with band energies (9 atoms, 624 k-points, bands at 128 k-points, spin-polarised): 44 s on 16 vCPUs (AMD EPYC).", "r²SCAN single point with density of states (9 atoms, 128 k-points, 1,024-point k-mesh for the density of states, spin-polarised): 23 s on 16 vCPUs (AMD EPYC).", "r²SCAN+SOC single point with density of states (9 atoms, 128 k-points, 1,024-point k-mesh for the density of states): 50 s on 16 vCPUs (AMD EPYC).", "Together these used 2.6 vCPU-hours."]}}